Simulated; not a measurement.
{"formula": "K6MgO4", "space_group": "P6_3mc", "property": "surface energy and band edges", "of": {"face": "(1 0 -1 0)", "termination": "K, with 2 K at 0.54 Å beneath it as cut"}, "method": {"name": "r²SCAN on a slab, with HSE06 for the band edges that are marked so", "program": "dft", "known_error": "In our tests on ten faces, ionisation energies were on average 0.4 eV off in HSE06 and 0.8 in r²SCAN, and up to 1.1 and 1.7 too low (MgO), and seven faces' affinities 0.3 and 0.4 eV off on average, and up to 0.9 and 1.2; the surface energy is untested."}, "notes": ["The cut breaks 18.0 K–O (2.74 to 3.24 Å) bonds per nm², for the two new faces together.", "The slab is bare and stoichiometric. A learned potential (PET-OMat) chose its cut and starting positions, from which r²SCAN relaxed it, with its middle held. A reconstruction may have been missed.", "The remaining notes are on the crystal's structure and ground state.", "The gap in r²SCAN is typically 20 to 30% too narrow, by our tests."], "caution": "Some of these results are doubtful; see the notes after them.", "structure": {"cell": {"a": 8.451, "c": 6.571}, "sites": [["K", "6c", 0.1444, 0.8556, 0], ["K", "6c", 0.4645, 0.5355, 0.322], ["Mg", "2b", "1/3", "2/3", 0.717], ["O", "2b", "1/3", "2/3", 0.0219], ["O", "6c", 0.2016, 0.7984, 0.6172]], "relaxed_in": "r²SCAN", "starting_structure": "a calculated one from the Materials Project", "slab": {"atoms": 66, "thickness_A": 22.0, "surface_cell": {"a": 6.57, "b": 8.45, "gamma": 90.0}}}, "values": {"surface_energy_J_per_m2": 0.31, "ionisation_energy_eV": 1.67, "electron_affinity_eV": -0.58, "ionisation_energy_hse06_eV": 2.21, "electron_affinity_hse06_eV": -0.94, "tensile_surface_stress_averaged_over_directions_N_per_m": 0.2, "outer_atoms_move_out_from_slab_middle_A": {"K": 0.16}}, "ground_state": {"method": "r²SCAN", "program": "dft", "energy_above_hull_meV_per_atom": 0, "magnetic_order": "none"}, "notes_on_the_results": {"notes": ["The ionisation energy lies outside the usual range, so it may be wrong.", "The slab's lowest empty level lies 1.2 eV below the crystal's conduction band. It isn't counted as a state of the face, since it is bound by under 0.7 eV, if at all, and so probably spreads into the vacuum."]}, "run_times": {"this_property": ["The learned potential PET-OMat, first guess at the structure, which DFT may not use (22 atoms): 8 s on 4 vCPUs (AMD EPYC).", "The learned potential PET-OMat, screening and relaxations of candidate slabs, 3 runs (at most 128 atoms): from 86 s (1 face) to 5.7 min (12 faces) on 16 vCPUs (AMD EPYC), summing to 9.2 min.", "r²SCAN relaxation in a fixed cell, 6 runs (cell with vacuum): from 46 s (66 atoms, 6 k-points, 3 steps) to 2.5 min (132 atoms, 3 k-points, 5 steps) on 16 vCPUs (Intel Xeon), summing to 8.1 min.", "r²SCAN single point, 7 runs (cell with vacuum): from 30 s (88 atoms, 3 k-points) to 3.8 min (132 atoms, 10 k-points) on 16 vCPUs (Intel Xeon), summing to 11 min.", "r²SCAN single point, 7 runs: from 36 s (22 atoms, 48 k-points) to 2.1 min (22 atoms, 130 k-points) on 4 vCPUs (Intel Xeon), summing to 9.2 min.", "r²SCAN single point with band energies, 3 runs (cell with vacuum): from 1.7 min (66 atoms, 20 k-points, bands at 16 k-points) to 6.9 min (132 atoms, 10 k-points, bands at 10 k-points) on 16 vCPUs (Intel Xeon), summing to 13 min.", "r²SCAN single point with band energies (22 atoms, 36 k-points, bands at 1 k-point): 35 s on 4 vCPUs (Intel Xeon).", "HSE06 single point, 4 runs: from 43 s (22 atoms, 36 k-points) to 4.2 min (88 atoms, 3 k-points, cell with vacuum) on 16 vCPUs (Intel Xeon), summing to 7.6 min.", "Together these used 14 vCPU-hours.", "These runs were for 3 cuts of its faces together."]}}